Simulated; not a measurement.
{"formula": "LiMgVF6", "space_group": "P4_2nm", "property": "electric field gradients and quadrupole couplings", "method": {"name": "r²SCAN+U (U = 1 eV on V)", "program": "dft", "known_error": "In our tests on 74 crystals, none a known magnet or with a U, 83 quadrupole couplings lay typically 10% from the measured ones, but small ones can be far off, and in four salts with nearly degenerate d orbitals Fe's Mössbauer splittings were mostly 1.6 to 3 times too large."}, "notes": ["The gradients are for atoms at rest. Vzz is the tensor's principal value of largest size. A coupling is the size of eQVzz/h, for the isotope's tabulated quadrupole moment Q (Stone, IAEA, INDC(NDS)-0833, 2021). A site's number counts its element's sites in the structure's order.", "The gradients are those of the magnetic state, whose order, uneven filling of the orbitals or slight distortion can give a site a gradient or an asymmetry that the structure's symmetry forbids. Where it makes a site's atoms differ, the largest is given. An NQR line leaves out the hyperfine field of that order, which would split it.", "The remaining notes are on the crystal's structure and ground state.", "In our tests on five chlorides and bromides, the gap in r²SCAN with a U was up to 1.5 eV too narrow. We have tested no fluoride, whose gap may be several eV too narrow.", "r²SCAN+U can choose the wrong magnetic order, or give one to a crystal that really has none."], "caution": "Some of these results are doubtful; see the notes after them.", "structure": {"cell": {"a": 4.618, "c": 9.098}, "sites": [["Li", "2a", 0, 0, 0], ["Mg", "2a", 0, 0, 0.3339], ["V", "2a", 0, 0, 0.6683], ["F", "4c", 0.1938, 0.1938, 0.504], ["F", "4c", 0.1984, 0.1984, 0.829], ["F", "4c", 0.2043, 0.2043, 0.1709]], "relaxed_in": "r²SCAN+U (U = 1 eV on V)", "starting_structure": "a calculated one from the Alexandria database"}, "values": {"sites": {"Li": {"Vzz_1e21_V_per_m2": -0.054, "asymmetry": 0.54, "isotope": "7Li", "quadrupole_coupling_size_MHz": 0.052, "highest_NQR_line_MHz": 0.027}, "Mg": {"Vzz_1e21_V_per_m2": 0.69, "asymmetry": 0.18, "isotope": "25Mg", "quadrupole_coupling_size_MHz": 3.34, "highest_NQR_line_MHz": 0.995}, "V": {"Vzz_1e21_V_per_m2": -9.28, "asymmetry": 0.13, "Vzz_axis": "along c", "isotope": "51V", "quadrupole_coupling_size_MHz": 11.7, "highest_NQR_line_MHz": 2.5}, "F1": {"Vzz_1e21_V_per_m2": 5.74, "asymmetry": 0.83}, "F2": {"Vzz_1e21_V_per_m2": 6.57, "asymmetry": 0.5}, "F3": {"Vzz_1e21_V_per_m2": 6.47, "asymmetry": 0.15}}}, "ground_state": {"method": "r²SCAN+U", "program": "dft", "energy_above_hull_meV_per_atom": 0, "magnetic_order": "ferromagnetic", "kind_of_order_is_decided_in_this_method": false}, "notes_on_the_results": {"notes": ["By Löwdin's projections, V's d orbitals hold 3.06 electrons, and dxy + dx²−y² − (dxz + dyz)/2 − dz² is −0.52, with z along the axis of Vzz. These counts move charge from anions to cations, so they compare only between sites with like neighbours, and to about 0.03 electron. A positive imbalance makes Vzz more positive, but uneven p orbitals, which aren't counted, often outweigh it.", "Where the asymmetry is near 1, Vzz's sign and axis say little.", "The remaining notes are on the crystal's structure and ground state.", "The magnetic order is undecided, since the lowest states are too close to rank with confidence.", "The electrons with a U may settle in several states, and this is the lowest that a search found in this cell."]}, "run_times": {"this_property": ["r²SCAN+U single point with electric field gradients (18 atoms, 192 k-points, spin-polarised): 52 s on 4 vCPUs (Intel Xeon).", "r²SCAN+U single point (18 atoms, 192 k-points, spin-polarised): 56 s on 4 vCPUs (Intel Xeon).", "Together these used 7.2 vCPU-minutes."]}}